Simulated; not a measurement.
{"material": "amorphous SiO₂/largely crystalline HfO₂ with an oxide layer of 75% Sc and 25% Al", "family": "dipole layers between amorphous silica and largely crystalline hafnia", "design": {"dopant": "Sc", "codopant": "Al", "share": 25}, "added_cations_1e14_per_cm2": {"Al": 1.81, "Sc": 5.44}, "method": "Learned potentials made this structure. NEP89 quenched the two films, and PET-MAD relaxed them, and then, with every mass set to 25 u, melted the middle of the stack at 5000 K, held it at 3200 K for 4.5 ps, cooled it to 1400 K in 9 ps and then to 100 K, and relaxed it. r²SCAN at 500 eV (PAW, Γ point, dipole correction) then relaxed it for up to 12 steps, towards 0.12 eV/Å. Atoms tagged 0 stayed where the potentials put them, and those tagged 2 moved as one body. The undoped stacks' and crystalline oxides' values were calculated beforehand in the DFT code, with the same PAW files. A threshold shift is the vacuum step of a blank, which is the same stack with a layer of HfO₂, less this stack's.", "check_against_measurements": "This method missed its check: for six elements, differences between mean shifts were 0.32 V off, where 0.25 was allowed and predicting no change gives 0.44. That supports a large change's direction, and not its size. The other quantities are unchecked. Measured with Al alone, in other stacks: +40 mV for each 10¹⁴/cm² (Suarez-Segovia et al., IEEE Electron Device Letters), and +0.12 V for 0.56 nm of its oxide (Zheng et al., IEEE Transactions on Electron Devices, 2022). Measured with Sc alone, in other stacks: −0.05 V for a whole film of its oxide, with fixed charge taken out (Adachi et al., ECS Transactions 11(4), 157, 2007).", "limits": "There is no silicon channel, gate metal or fixed charge, and the layer was put at the interface by hand. The potentials have no explicit long-range electrostatics. PET-MAD's energies favour large dipoles more than r²SCAN's do, so it probably exaggerates differences between layers. The slab's free faces can set its gap. The melt's height is fixed by an assumed volume for each oxide, which the added thickness mostly repeats.", "note": "This is one small glass. Its step scatters from glass to glass by 0.6 to 1.2 V, depending on the layer, so only the mean of many is a prediction. A state's shares are as the DFT code divides it among the atoms, and another division would give other shares.", "zero_of_the_shifts": "The blank only adds HfO₂ to HfO₂, which should shift nothing, yet its vacuum step lies 0.26 ± 0.05 V from that of the stack with no layer, for an unknown cause. So the zero of these shifts is unsure by about that much, and those from the blank were mostly more negative than the measured ones. This layer's mean shift is negative from the blank and positive from the stack with no layer, so the calculation doesn't show which way it moves a threshold.", "threshold_shift_of_all_cells_V": {"mean": -0.063, "standard_error": 0.067, "cells": 127, "mean_from_the_stack_with_no_layer": 0.198}, "r2SCAN": {"vacuum_step_hafnia_less_silica_eV": -1.004, "slab_gap_eV": 4.458, "highest_filled_state_shares": {"Si": 0.0, "O": 0.94, "Hf": 0.03, "Sc": 0.02, "Al": 0.0}, "lowest_empty_state_shares": {"Si": 0.0, "O": 0.39, "Hf": 0.61, "Sc": 0.0, "Al": 0.0}, "threshold_shift_V": -0.524, "largest_force_left_eV_per_angstrom": 0.514, "dopants": {"Al": {"effective_coordination_number": 3.97, "oxygen_bond_angstrom": 1.752, "share_of_its_oxygens_on_Si": 0.0, "share_of_its_oxygens_on_Hf": 0.57}, "Sc": {"effective_coordination_number": 4.57, "oxygen_bond_angstrom": 2.062, "share_of_its_oxygens_on_Si": 0.29, "share_of_its_oxygens_on_Hf": 0.58}}, "Si_O_Si_bridges": 45, "oxygens_on_one_Si": 6, "O_O_bonds": 0}, "structure_from_the_learned_potentials": {"cell_angstrom": [10.5, 10.5, 29.0], "elements": "Si O O O O O O O O O Si O Si O O Si Si Si O O O O Si O O O O O Si O O Si O O O Si Si O O O O O O O O Si O Si O O Si Si Si O Si Si Si Si O O Si O O Si O O O Si O O Si O O O Hf Hf Hf O O Hf Hf O O O O Hf O O O Hf O O Hf O O O Hf O O Hf Hf Hf O Hf O O O O Hf O Hf O O O Hf Hf O O O O Hf O Hf O Hf O O O O Hf O O O O O O O Hf O O O O Hf Hf O O Sc O Sc O O Al O O O O Sc Al O Sc Sc O O Sc", "tags": "10111111100010110000100100100100111111000100100010111111100011001100011121121111111122221112121212122121122122222111212221212212122211211121122211111111111111111111", "positions_angstrom": [[6.74, 4.251, 11.679], [1.604, 3.578, 8.764], [9.016, 1.746, 9.554], [10.376, 3.47, 10.871], [7.622, 5.551, 12.122], [8.142, 9.836, 10.122], [6.862, 10.477, 12.555], [5.969, 4.611, 10.283], [5.608, 9.326, 10.584], [5.848, 6.997, 9.126], [1.526, 3.075, 7.23], [8.261, 9.441, 5.499], [9.185, 2.389, 11.01], [1.726, 1.472, 7.165], [9.978, 6.594, 12.034], [0.968, 6.711, 11.238], [8.939, 3.014, 6.146], [4.393, 4.19, 7.173], [9.164, 0.213, 7.622], [5.529, 4.785, 6.114], [3.773, 0.834, 10.567], [5.599, 0.946, 6.328], [9.341, 0.075, 6.005], [1.057, 2.566, 19.974], [7.541, 5.536, 7.684], [2.897, 3.779, 6.567], [1.774, 0.785, 12.505], [0.413, 10.182, 5.743], [8.28, 0.438, 8.943], [2.062, 7.049, 12.388], [4.138, 5.215, 8.405], [7.196, 8.347, 6.132], [1.486, 5.347, 10.6], [7.664, 8.095, 11.91], [0.718, 10.35, 10.298], [0.393, 0.156, 11.862], [1.494, 9.128, 9.567], [4.171, 1.518, 13.061], [1.435, 9.415, 7.983], [3.192, 10.084, 6.095], [8.231, 4.339, 5.442], [9.696, 1.234, 12.012], [5.116, 2.912, 7.868], [6.744, 0.899, 8.658], [8.452, 6.687, 9.826], [7.1, 5.345, 6.124], [7.702, 2.66, 7.169], [7.386, 6.855, 8.628], [3.02, 8.93, 10.083], [7.171, 6.848, 5.444], [1.388, 3.758, 10.36], [4.967, 5.761, 9.706], [3.107, 1.555, 11.88], [7.782, 3.041, 11.488], [4.29, 9.95, 9.915], [8.415, 6.769, 11.433], [7.052, 9.504, 11.322], [1.708, 10.411, 6.727], [7.702, 8.119, 7.661], [9.097, 1.572, 5.354], [4.932, 4.617, 14.118], [4.311, 6.102, 13.618], [4.488, 10.1, 8.324], [6.295, 1.896, 7.466], [0.758, 7.762, 10.036], [0.108, 9.381, 12.78], [5.653, 8.899, 6.149], [4.717, 10.113, 6.715], [10.487, 3.394, 6.656], [2.503, 2.966, 11.248], [3.717, 7.046, 12.374], [4.154, 6.385, 10.959], [4.725, 6.005, 23.646], [1.147, 5.983, 20.036], [4.98, 5.978, 18.06], [6.164, 9.508, 22.119], [8.239, 0.882, 16.181], [0.976, 4.329, 17.923], [3.834, 6.374, 16.414], [7.793, 0.951, 19.507], [2.489, 7.762, 19.487], [6.774, 1.57, 15.068], [6.367, 2.524, 19.968], [6.321, 6.01, 19.951], [2.283, 6.007, 23.595], [0.914, 2.507, 22.114], [9.976, 9.507, 23.646], [5.049, 0.758, 21.828], [3.652, 2.553, 19.828], [7.958, 4.463, 15.932], [6.398, 7.478, 17.815], [10.298, 7.757, 21.831], [5.571, 9.58, 17.621], [5.05, 7.756, 21.832], [8.906, 2.751, 16.7], [10.299, 4.258, 21.83], [10.275, 6.039, 18.543], [2.283, 2.507, 23.587], [8.386, 6.52, 15.631], [8.83, 4.255, 23.223], [6.167, 2.507, 22.124], [7.668, 4.335, 19.504], [9.976, 6.006, 23.646], [7.596, 7.582, 19.494], [6.827, 9.517, 19.726], [5.049, 4.256, 21.832], [2.325, 0.754, 21.632], [1.555, 9.484, 19.93], [0.915, 6.008, 22.12], [2.284, 9.51, 23.593], [3.577, 4.254, 23.22], [7.534, 2.51, 23.602], [7.577, 4.252, 21.639], [8.892, 2.726, 19.62], [2.42, 4.152, 19.492], [10.391, 2.378, 18.15], [7.577, 0.762, 21.639], [9.129, 7.746, 18.155], [7.576, 7.756, 21.638], [4.724, 9.506, 23.643], [3.577, 0.755, 23.218], [6.226, 4.246, 17.983], [6.164, 6.006, 22.122], [8.73, 4.958, 17.807], [3.578, 7.755, 23.221], [7.534, 9.51, 23.593], [6.113, 4.808, 15.202], [2.327, 4.258, 21.634], [4.195, 0.553, 18.236], [8.829, 7.756, 23.222], [9.978, 2.505, 23.643], [10.298, 0.756, 21.828], [3.607, 5.898, 19.499], [1.313, 7.327, 17.86], [4.725, 2.504, 23.646], [1.457, 1.336, 17.734], [4.117, 8.34, 18.52], [5.0, 2.438, 18.395], [7.534, 6.008, 23.594], [7.59, 9.445, 16.535], [8.903, 5.996, 20.033], [2.327, 7.756, 21.637], [0.914, 9.507, 22.118], [8.83, 0.756, 23.222], [5.614, 3.958, 12.788], [2.29, 8.717, 15.351], [4.084, 7.988, 14.987], [9.246, 0.604, 18.229], [2.398, 0.824, 19.389], [5.061, 9.556, 15.676], [10.226, 8.282, 15.581], [8.649, 8.065, 16.459], [6.605, 1.039, 17.853], [1.11, 5.969, 15.404], [9.243, 4.413, 14.472], [3.687, 3.98, 17.738], [2.605, 4.729, 16.15], [1.266, 7.57, 16.14], [9.869, 0.562, 15.191], [9.897, 6.159, 14.31], [0.693, 9.883, 14.58], [3.645, 3.892, 14.757], [4.183, 8.449, 13.007], [5.602, 0.5, 13.953]]}, "structure_after_r2SCAN": {"cell_angstrom": [10.5, 10.5, 29.0], "elements": "Si O O O O O O O O O Si O Si O O Si Si Si O O O O Si O O O O O Si O O Si O O O Si Si O O O O O O O O Si O Si O O Si Si Si O Si Si Si Si O O Si O O Si O O O Si O O Si O O O Hf Hf Hf O O Hf Hf O O O O Hf O O O Hf O O Hf O O O Hf O O Hf Hf Hf O Hf O O O O Hf O Hf O O O Hf Hf O O O O Hf O Hf O Hf O O O O Hf O O O O O O O Hf O O O O Hf Hf O O Sc O Sc O O Al O O O O Sc Al O Sc Sc O O Sc", "tags": "10111111100010110000100100100100111111000100100010111111100011001100011121121111111122221112121212122121122122222111212221212212122211211121122211111111111111111111", "positions_angstrom": [[6.822, 4.294, 11.665], [1.604, 3.578, 8.764], [9.024, 1.74, 9.546], [10.429, 3.351, 10.908], [7.725, 5.585, 12.026], [8.163, 9.838, 10.118], [6.878, 10.662, 12.484], [5.946, 4.624, 10.328], [5.649, 9.357, 10.57], [5.848, 6.997, 9.126], [1.526, 3.075, 7.23], [8.261, 9.441, 5.499], [9.196, 2.332, 11.016], [1.726, 1.472, 7.165], [10.02, 6.929, 11.89], [0.992, 6.725, 11.158], [8.939, 3.014, 6.146], [4.393, 4.19, 7.173], [9.164, 0.213, 7.622], [5.529, 4.785, 6.114], [3.847, 0.868, 10.565], [5.599, 0.946, 6.328], [9.341, 0.075, 6.005], [1.555, 3.79, 19.749], [7.541, 5.536, 7.684], [2.897, 3.779, 6.567], [1.777, 0.863, 12.373], [0.413, 10.182, 5.743], [8.28, 0.438, 8.943], [2.041, 7.144, 12.336], [4.138, 5.215, 8.405], [7.196, 8.347, 6.132], [1.434, 5.297, 10.67], [7.647, 8.177, 11.958], [0.666, 10.173, 10.331], [0.391, 0.09, 11.858], [1.546, 9.065, 9.534], [4.131, 1.707, 13.071], [1.435, 9.415, 7.983], [3.192, 10.084, 6.095], [8.231, 4.339, 5.442], [9.665, 1.129, 11.993], [5.116, 2.912, 7.868], [6.744, 0.899, 8.658], [8.455, 6.776, 9.817], [7.1, 5.345, 6.124], [7.702, 2.66, 7.169], [7.386, 6.855, 8.628], [3.053, 8.976, 10.102], [7.171, 6.848, 5.444], [1.391, 3.736, 10.356], [4.95, 5.775, 9.714], [3.165, 1.64, 11.822], [7.812, 3.034, 11.481], [4.328, 9.968, 9.917], [8.439, 6.881, 11.427], [7.062, 9.586, 11.332], [1.708, 10.411, 6.727], [7.702, 8.119, 7.661], [9.097, 1.572, 5.354], [5.369, 4.96, 14.152], [4.316, 6.109, 13.525], [4.488, 10.1, 8.324], [6.295, 1.896, 7.466], [0.912, 7.624, 9.827], [0.275, 9.485, 13.014], [5.653, 8.899, 6.149], [4.717, 10.113, 6.715], [10.487, 3.394, 6.656], [2.582, 3.022, 11.177], [3.718, 7.09, 12.364], [4.092, 6.421, 10.919], [5.247, 7.223, 23.435], [1.636, 7.166, 19.841], [5.462, 7.203, 17.942], [6.686, 10.726, 21.908], [8.743, 2.045, 15.936], [1.529, 5.544, 17.675], [4.402, 7.472, 16.175], [8.266, 2.174, 19.26], [3.016, 8.975, 19.315], [7.289, 2.406, 14.689], [6.849, 3.732, 19.725], [6.824, 7.229, 19.749], [2.805, 7.225, 23.384], [1.435, 3.725, 21.903], [10.497, 10.725, 23.435], [5.571, 1.976, 21.617], [4.145, 3.745, 19.57], [8.578, 5.7, 15.625], [6.924, 8.677, 17.627], [10.82, 8.975, 21.62], [6.076, 10.75, 17.379], [5.572, 8.974, 21.622], [9.445, 3.924, 16.335], [10.821, 5.476, 21.619], [10.778, 7.226, 18.35], [2.805, 3.726, 23.376], [8.837, 7.765, 15.41], [9.351, 5.474, 23.012], [6.688, 3.725, 21.913], [8.165, 5.539, 19.272], [10.497, 7.224, 23.435], [8.101, 8.794, 19.3], [7.33, 10.737, 19.495], [5.571, 5.474, 21.621], [2.847, 1.973, 21.421], [2.083, 10.702, 19.725], [1.436, 7.226, 21.909], [2.805, 10.729, 23.382], [4.099, 5.473, 23.009], [8.056, 3.728, 23.391], [8.099, 5.47, 21.428], [9.377, 3.937, 19.375], [2.918, 5.377, 19.308], [10.874, 3.623, 17.908], [8.099, 1.98, 21.428], [9.641, 8.933, 17.996], [8.098, 8.975, 21.427], [5.246, 10.724, 23.432], [4.099, 1.973, 23.006], [6.718, 5.497, 17.771], [6.685, 7.224, 21.911], [9.3, 6.084, 17.588], [4.1, 8.973, 23.01], [8.056, 10.728, 23.382], [6.716, 5.569, 14.815], [2.849, 5.476, 21.422], [4.714, 1.731, 18.015], [9.35, 8.974, 23.011], [10.499, 3.724, 23.432], [10.82, 1.974, 21.617], [4.113, 7.143, 19.403], [1.861, 8.493, 17.737], [5.246, 3.722, 23.435], [1.928, 2.558, 17.503], [4.634, 9.486, 18.285], [5.485, 3.658, 18.125], [8.056, 7.226, 23.384], [8.092, 10.63, 16.397], [9.396, 7.181, 19.82], [2.848, 8.974, 21.426], [1.436, 10.725, 21.907], [9.351, 1.974, 23.011], [5.809, 3.984, 12.89], [2.831, 9.847, 15.21], [4.522, 8.944, 14.766], [9.736, 1.842, 17.994], [2.896, 2.047, 19.15], [5.543, 10.544, 15.428], [10.786, 9.392, 15.605], [9.127, 9.24, 16.318], [7.107, 2.277, 17.577], [1.736, 7.151, 15.237], [9.902, 5.775, 14.257], [4.201, 5.321, 17.656], [3.149, 5.778, 15.975], [1.857, 8.696, 16.044], [10.344, 1.577, 14.92], [10.531, 7.603, 14.095], [1.188, 10.877, 14.459], [4.37, 4.291, 15.237], [4.231, 8.53, 12.835], [5.985, 1.327, 13.784]]}, "run_times": ["melt and quench of 2 cells with the learned potential PET-MAD, 64 runs (164 atoms): 2,057 to 5,938 s each on 4 vCPUs (AMD EPYC, Intel Xeon).", "r²SCAN relaxation, 128 runs (164 atoms): 103 to 852 s each on 16 vCPUs (AMD EPYC, Intel Xeon).", "HSE06 single point, 4 runs (164 atoms): 403 to 654 s each on 16 vCPUs (AMD EPYC)."]}